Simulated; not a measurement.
{"step": "W(CH3)6* → W(CH2)(CH3)5* + H*", "covered_by": "Si*, 18 in the cell, or 14.5 a nm²", "face": "tetragonal WSi₂(112)", "about": "Part of a network of reactions for the thermal atomic layer deposition of WSi2 on itself. The slab was cut from the crystal at rev-vdW-DF2's lattice (a = 3.226, c = 7.858 Å), and is 8.4 Å thick, with its lowest 57% of atoms held and Si outermost. In rev-vdW-DF2 it had the lowest surface energy of 19 endings of 9 low-index faces that aren't polar, each in its smallest cell, at chemical potentials midway between those of the film's equilibria with its two neighbouring solids. In rev-vdW-DF2's tests of this slab with Cl, CO and an adatom, a finer k-mesh than the energies' moved an energy of adsorption by up to 0.005 eV (0.3%), a wider cell (where the site was the same) by 0.04 eV (2.4%), and more held layers by 0.09 eV (5.5%), where the percentages are of those energies' mean size. Its outer atoms shift off their symmetric places, in patterns that lie within 0.02 eV a cell of one another. The film is taken to be this form of the crystal, though it may grow in another, or be amorphous.", "method": "Plane-wave PAW DFT in our DFT code. rev-vdW-DF2 made the structures and vibrations, from starts that learned potentials proposed, and r²SCAN+rVV10, optB88-vdW and RPBE are single points on those structures. optB88-vdW is close kin to rev-vdW-DF2, so their agreement shows little. RPBE has no dispersion, so it binds large fragments too weakly, to the slab and to each other. A star marks what is adsorbed. Energies are electronic, with no zero-point energy unless they say so. PET-MAD ran with D3 dispersion. The slab is W24Si60, with its lowest 48 atoms held, in a cell of 1.24 nm² by 30 Å, with a dipole correction. Its k-mesh is 2×2 shifted for structures and 3×3 for energies, which are extrapolated from a Gaussian smearing of 0.2 eV. Each energy had a search for lower electronic states. rev-vdW-DF2's also tested for a magnet, and the other methods have spin only where it found one. In a bond or a structure the slab's atoms are marked (s) and the layer's (l), and z is from the slab's highest atom under the layer alone. Atoms count as bonded within 1.22 times the sum of their covalent radii plus 0.1 Å, and hollows of different stacking aren't told apart. Wavenumbers are with the slab held still, so by the reduced mass the stretch of a bond to one of its atoms is too low, by up to about half where that atom is much the lighter. The layer is held still too, so the stretch of a heavy atom's bond to one of its light atoms can be several times too low. The layer serves as the surface. Its atoms stay near their places in the lowest arrangement found in which all touch the slab, and none of the slab's moves by over about 1.8 Å. Each energy is taken against that layer alone. Whatever the equation names is added to the whole layer. Whether such a layer would form, or last at a process's temperature, isn't tested here. Each reactant and product is at its lowest found, in a cell of its own with the whole layer. But W(CH3)6* was sought by landing the free molecule, so a lower form may lie behind a barrier. A path may pass through such a form, and the values still count from the given one.", "the_layer_alone_in_rev-vdW-DF2": {"copies_by_their_bonds": {"Si to 1 Si": 7, "Si to 2 Si and 1 W": 6, "Si to 2 Si": 2, "Si to 1 Si and 1 W": 1, "Si to 3 Si and 1 W": 1, "Si to 3 Si": 1}, "contacts_of_bonding_length_between_copies": {"Si–Si": 27}, "it_rebuilds_the_face": "It moves atoms of the slab by up to about 1.4 Å."}, "search": "The learned potential PET-MAD began 36 scans and 80 guesses with the bonds half made, and refined the lowest. DFT tried 2 of its lowest paths, and a lower one may exist. Moves between sites are taken to be faster than the step.", "known_errors": ["Against 15 barriers of small molecules on Ru, Rh, Ir and NiAl, derived from measurements (three are those of functionals that match molecular beams, one of them RPBE), the mean absolute error was 0.41 eV (46% of the mean size) in rev-vdW-DF2, 0.50 (55%) in r²SCAN+rVV10, 0.35 (39%) in optB88-vdW and 0.16 (18%) in RPBE. On average rev-vdW-DF2 put the 7 from the gas 0.56 eV (77%) too low, the 5 splittings on the surface 0.29 eV (31%) too low and the 3 recombinations 0.28 eV (22%) too high. In rev-vdW-DF2, 29 differences between them of over 0.2 eV (0.87 on average) were 58% off, and 86% had the right sign. So rev-vdW-DF2 missed our pass mark (0.2 eV and 25%, with differences under 50% off and 85% right in sign). RPBE met it. Trends between faces are barely tested. No measured case had a halogen, a precursor or a large ligand, or was on Mo or a silicide.", "In all 26 whole reactions that were checked against tabulated enthalpies (of metal halides, carbonyls and RuO₄), all four methods put the way from the gaseous precursor to the film too far uphill, by a mean 1.6 to 1.9 eV a molecule (47% to 57% of the mean size). Their spread doesn't show this error, and how it's shared among the steps is unknown.", "That check is of clean faces. Among spectators only two values were checked, water's binding among O on Ru and CO's barrier to burning among O on Rh (with 0.44 of a layer, against the measured 0.5), and the mean absolute error was 0.18 eV (20% of the mean size) in rev-vdW-DF2, 0.33 (37%) in r²SCAN+rVV10, 0.18 (21%) in optB88-vdW and 0.27 (30%) in RPBE. These are too few for a pass.", "A lower arrangement may exist. A fragment that is no step's reactant has seldom had such a start.", "It found one for 1 of the 2 that had none.", "In 14 random cases with no spin in the narrower cells, VASP's r²SCAN+rVV10 gave the saddles' heights over their two ends within 0.008 eV of this program's on average (1.0% of their mean size), and 0.04 eV at worst."], "outcome": "The top is a saddle that was converged on DFT's forces, with a negative curvature along its mode. DFT relaxations from its two sides gave the structures before and after it. Those could stop at 0.05 eV/Å, so either may be a shelf and no true minimum.", "top_above_the_reactants_eV": {"covered": {"rev-vdW-DF2": 2.0, "r²SCAN+rVV10": 1.98, "optB88-vdW": 1.97, "RPBE": 1.43, "range": "0.57 eV, 31% of their mean size (0.03 eV without RPBE)"}}, "top_above_the_free_molecule_eV": {"covered": {"rev-vdW-DF2": 1.31, "r²SCAN+rVV10": 1.3, "optB88-vdW": 1.17, "RPBE": 2.32, "range": "1.15 eV, 75% of their mean size (0.14 eV without RPBE)", "signs": "agree"}}, "rates": {"about": "By transition-state theory, at kT/h over the highest in free energy of the top and the two sides, with no tunnelling, diffusion or count of equivalent paths. Where two fragments meet, a constant is per site, and is to be multiplied by both coverages. The adsorbate's atoms vibrate harmonically on a rigid slab, with imaginary modes and those under 50 cm⁻¹ raised to that, which understates the entropy of what is loosely bound. They leave out the layer's own vibrations and the entropy of its arrangements. The products apart have no energy here, so no rise to them is counted.", "°C": [200, 300, 400], "forward": {"rev-vdW-DF2_zero_point_change_to_the_top_eV": -0.18, "rev-vdW-DF2_prefactor_over_the_top_at_300_°C_per_s": "4.6e+13", "log10_rate_constant_per_s": {"rev-vdW-DF2": [-5.8, -2.3, 0.1], "r²SCAN+rVV10": [-5.6, -2.2, 0.3], "optB88-vdW": [-5.5, -2.0, 0.4], "RPBE": [0.3, 2.7, 4.4], "range": [6.1, 5.0, 4.3], "range_without_RPBE": [0.3, 0.3, 0.3]}}, "from_the_gas": {"about": "Of an ideal gas that is trapped at every collision, and then either leaves or takes this step, on 15 sites a nm².", "collisions_per_site_and_s_at_10_Pa": [4900.0, 4400.0, 4100.0], "log10_chance_per_collision": {"rev-vdW-DF2": [-16.8, -14.5, -12.8], "r²SCAN+rVV10": [-16.8, -14.4, -12.8], "optB88-vdW": [-15.4, -13.3, -11.8], "RPBE": [-27.6, -23.4, -20.4], "range": [12.2, 10.1, 8.6], "range_without_RPBE": [1.4, 1.2, 1.0]}}}, "in_rev-vdW-DF2": {"apart": {"W(CH3)6*": "W to 1 Si", "H*": "H to 1 Si"}, "along_the_path": {"before": {"eV_against_the_top_on_the_structures_mesh": -1.83, "parting_C14–H15_Å": 1.1, "bonded": "no bond to the slab"}, "top": {"eV_against_the_top_on_the_structures_mesh": 0.0, "parting_C14–H15_Å": 2.12, "bonded": "H to 1 Si"}, "after": {"eV_against_the_top_on_the_structures_mesh": -1.49, "parting_C14–H15_Å": 2.63, "bonded": "C to 1 Si; H to 1 Si"}}, "at_the_top": {"bonds_to_the_slab_Å": {"H15–Si(l)": [1.53]}, "own_bonds_Å": {"W1–C2": 2.21, "W1–C6": 2.23, "W1–C10": 2.14, "W1–C14": 2.02, "W1–C18": 2.13, "W1–C22": 2.19}, "bader_charge_e": -0.67, "bader_charges_e": {"W1": 1.98, "C2": -0.25, "C6": -0.26, "C10": -0.38, "C14": -0.47, "C18": -0.38, "C22": -0.27}, "work_function_eV": {"the_layer_alone": 4.77, "with_it": 4.9}, "moment_of_the_cell_μB": 0.86, "wavenumbers_cm-1": "136i 22 29 44 52 68 90 116 148 188 199 215 219 232 237 273 287 323 335 353 367 389 421 441 458 478 492 547 575 589 602 623 638 657 698 717 721 731 774 795 808 1117 1151 1158 1167 1198 1315 1354 1360 1367 1375 1375 1380 1392 1410 1420 1426 1736 2873 2881 2891 2902 2906 2910 2948 2958 2980 2983 2989 2992 3021 3032 3040 3051 3056"}}, "notes": ["W(CH3)6* is bound differently on the clean face (no bond to the slab), so the two faces' values are of unlike states.", "The clean face's top is no saddle.", "In RPBE the reactant lies above the free molecule at this structure, so barriers and rates from that state mean little there."], "notes_on_the_results": {"doubts": ["In rev-vdW-DF2 3 of 5 starts of W(CH3)6* didn't stay as they were. The lowest of those moved an atom of the surface by 1.7 Å, 0.19 eV above the given state.", "H* moves an atom of the slab or the layer by 1.5 Å, so it doesn't simply lie on the face as that was cut."]}, "run_times": ["a search for a fragment's layers with the learned potential PET-MAD (113 atoms): 3,032 s on 16 vCPUs (AMD EPYC).", "anneals by molecular dynamics, and relaxations with a learned potential, and not DFT (102 atoms): 103 s on one shared H100.", "relaxations with a learned potential, and not DFT (102 atoms): 2 s on one shared H100.", "rev-vdW-DF2 relaxation of a slab in our DFT code, 5 runs (102 atoms): 54 to 123 s each on 16 vCPUs (AMD EPYC, Intel Xeon).", "rev-vdW-DF2 single point on a slab in our DFT code, with a search for lower electronic states, 3 runs (102 atoms): 35 to 361 s each on 16 vCPUs (AMD EPYC, Intel Xeon).", "a search for a fragment's poses with the learned potential PET-MAD (127 atoms): 1,169 s on 16 vCPUs (AMD EPYC).", "a search for a step's saddles with the learned potential PET-MAD, 2 runs (127 atoms): 2,362 to 6,264 s each on 16 vCPUs (AMD EPYC, Intel Xeon).", "rev-vdW-DF2 search for a saddle and its ends in our DFT code, with the learned potential PET-MAD choosing the steps (127 atoms): 6,530 s on 16 vCPUs (Intel Xeon).", "r²SCAN+rVV10 single point on a slab in our DFT code, with a search for lower electronic states (102 atoms): 143 s on 16 vCPUs (AMD EPYC).", "optB88-vdW single point on a slab in our DFT code, with a search for lower electronic states (102 atoms): 178 s on 16 vCPUs (Intel Xeon).", "RPBE single point on a slab in our DFT code, with a search for lower electronic states (102 atoms): 34 s on 16 vCPUs (AMD EPYC).", "rev-vdW-DF2 single point on a slab in our DFT code, with a search for lower electronic states (127 atoms): 198 s on 32 vCPUs (AMD EPYC).", "r²SCAN+rVV10 single point on a slab in our DFT code, with a search for lower electronic states (127 atoms): 278 s on 32 vCPUs (AMD EPYC).", "optB88-vdW single point on a slab in our DFT code, with a search for lower electronic states (127 atoms): 155 s on 32 vCPUs (AMD EPYC).", "RPBE single point on a slab in our DFT code, with a search for lower electronic states (127 atoms): 117 s on 32 vCPUs (AMD EPYC).", "rev-vdW-DF2 force constants of an adsorbate by finite differences in our DFT code, 5 runs (127 atoms): 805 to 3,397 s each on 16 vCPUs (AMD EPYC, Intel Xeon)."]}